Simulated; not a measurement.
{"formula": "GdAuSn", "space_group": "P6_3mc", "property": "Bader charges", "method": {"name": "r²SCAN, with Bader's analysis of the density", "program": "our DFT code", "known_error": "In our tests on over 100 crystals, our DFT code's and VASP's mean charges of an element differed by 0.01 e in the median, and by about 0.3 e at most, in perchlorates, where our DFT code's match a calculation with all the electrons."}, "notes": ["A Bader charge is not an oxidation state: in a salt it's usually smaller, and in an alloy it also counts how the atoms share the space.", "Our own script averages the atoms' charges, and gives any maximum of the density on a bond between two like atoms of a non-metal or metalloid to those atoms.", "Electrons between the atoms, as in an electride, count as an atom's unless the density has a maximum there.", "The values leave out spin–orbit coupling.", "The remaining notes are on the crystal's structure and ground state.", "A real form can lie above another if it is made at high pressure or temperature. DFT can also misrank two forms, as r²SCAN puts rutile above anatase, and hcp Co above bcc.", "r²SCAN can choose the wrong magnetic order in a metal."], "caution": "The crystal's structure or ground state is in some doubt; see the notes after the results.", "structure": {"cell": {"a": 4.7, "c": 7.505}, "sites": [["Gd", "2a", 0, 0, 0], ["Au", "2b", "1/3", "2/3", 0.1755], ["Sn", "2b", "1/3", "2/3", 0.7754]], "relaxed_in": "r²SCAN", "starting_structure": "a calculated one from the Materials Project"}, "values": {"mean_charges_e": {"Gd": 1.57, "Au": -1.3, "Sn": -0.27}, "mean_basin_volumes_Å3": {"Gd": 18.5, "Au": 27.6, "Sn": 25.7}}, "ground_state": {"method": "r²SCAN", "program": "our DFT code", "energy_above_hull_meV_per_atom": 33, "magnetic_order": "antiferromagnetic"}, "notes_on_the_results": {"notes": ["The remaining notes are on the crystal's structure and ground state.", "The crystal lies 33 meV per atom above another structure of this formula, one from the Materials Project in space group F-43m.", "A non-collinear magnetic order, of which none was calculated, is likely to be lower."]}, "run_times": {"this_property": ["Our DFT code, r²SCAN single point with Bader charges (12 atoms, 378 k-points, spin-polarised): 88 s on 16 vCPUs (AMD EPYC)."]}}